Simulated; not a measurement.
{"formula": "La4SnGeO", "space_group": "Cmcm", "property": "plasma frequency and Fermi velocity", "method": {"name": "r²SCAN", "program": "The DFT code and BoltzTraP2 26.3.1", "known_error": "In our tests on 28 metals, its plasma frequencies missed the measured ones by 13% in the median and were mostly too high, most of all in the magnets Fe and FeSn, at 1.7 and 2.6 times the measured."}, "notes": ["BoltzTraP2 interpolated the bands from 650 irreducible k-points. The sums over the Fermi surface are at 300 K, without spin–orbit coupling. The plasma frequency is Drude's, unscreened. All electrons are taken to have one mean free path λ, which isn't calculated. Correlations that make electrons heavier are left out.", "These are the figures of the magnetic order that is given, and can change much with that order.", "The remaining notes are on the crystal's structure and ground state.", "r²SCAN can give a metal moments that are too large, or that the real one lacks, and can choose the wrong order."], "values": {"plasma_frequency_eV": 2.0, "rms_fermi_velocity_1e5_m_per_s": 2.41, "resistivity_times_mean_free_path_1e-16_ohm_m2": 33.2, "lowest_plasma_frequency_eV": 1.69, "highest_plasma_frequency_eV": 2.21, "resistivity_times_mean_free_path_along_best_axis_1e-16_ohm_m2": 27.3, "resistivity_times_mean_free_path_along_worst_axis_1e-16_ohm_m2": 42.2, "spin_polarisation_of_current_percent": 9}, "structure": {"cell": {"a": 6.733, "b": 17.647, "c": 6.767}, "sites": [["La", "4c", 0, 0.0611, 0.25], ["La", "4c", 0, 0.4235, 0.25], ["La", "8d", 0.25, 0.25, 0], ["Sn", "4c", 0, 0.6114, 0.25], ["Ge", "4c", 0, 0.8821, 0.25], ["O", "4c", 0, 0.2862, 0.25]], "relaxed_in": "r²SCAN", "starting_structure": "a calculated one from the Alexandria database"}, "ground_state": {"method": "r²SCAN", "program": "dft", "energy_above_hull_meV_per_atom": 74, "magnetic_order": "ferromagnetic"}, "notes_on_the_results": {"notes": ["The plasma frequency is 2.21 eV along a, 2.06 along c and 1.69 along b, with a root mean square of 2.00.", "The resistivity times λ is 27.3 × 10⁻¹⁶ Ω m² along a, 33.2 along c and 42.2 along b, with a harmonic mean of 33.2.", "The mean plasma frequency is 1.48 eV for the majority spin and 1.35 eV for the minority spin, which add in squares. In these sums the two spins have 0.59 and 0.16 states per eV and atom, with root-mean-square velocities of 2.01 and 3.51 × 10⁵ m/s. With one relaxation time, the current's spin polarisation is 9%, in favour of the majority spin."]}, "run_times": {"this_property": ["r²SCAN single point with band energies, 7 runs (14 atoms, 240 k-points, spin-polarised): from 30 s (bands at 42 k-points) to 3.7 min (bands at 320 k-points) on 16 vCPUs, summing to 12 min.", "BoltzTraP2, band interpolation and Boltzmann transport, 4 runs (14 atoms, 15 bands): from 3 s (42 irreducible k-points) to 6 s (650 irreducible k-points) on 4 vCPUs (AMD EPYC), summing to 16 s.", "Together these used 3.3 vCPU-hours."]}}